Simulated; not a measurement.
{"formula": "K2(H6TeO6)(NO3)2·2H2O", "space_group": "P2_1/c", "property": "spin–orbit splittings at the band edges", "method": {"name": "r²SCAN with spin–orbit coupling", "program": "dft", "known_error": "In our tests on 11 semiconductors with no atom heavier than tellurium, r²SCAN's split-off energies were typically 5% under the measured ones (in Carrier and Wei, arXiv:cond-mat/0403409), while its gaps are usually too narrow, and its spin splittings have had only one test against measurement (Sakano et al., arXiv:1205.3005)."}, "notes": ["The bands, and so the gap, were made self-consistent with spin–orbit coupling, with no atom moved.", "The crystal has an inversion, which with time reversal keeps every level twofold, so no band's spins are split.", "Coordinates of k are in the reciprocal axes of the conventional cell.", "The remaining notes are on the crystal's structure and ground state.", "The gap in r²SCAN is typically 20 to 30% too narrow, by our tests."], "structure": {"cell": {"a": 6.935, "b": 7.103, "c": 13.161, "beta": 100.87}, "sites": [["K", "4e", 0.492, 0.0189, 0.1607], ["N", "4e", 0.3401, 0.0143, 0.3816], ["H", "4e", 0.0184, 0.0625, 0.8161], ["H", "4e", 0.1202, 0.0896, 0.6638], ["H", "4e", 0.0939, 0.6253, 0.1813], ["H", "4e", 0.1773, 0.1921, 0.5097], ["H", "4e", 0.2382, 0.7387, 0.4673], ["Te", "2a", 0, 0, 0], ["O", "4e", 0.0575, 0.6178, 0.6342], ["O", "4e", 0.1304, 0.5069, 0.217], ["O", "4e", 0.1422, 0.219, 0.0612], ["O", "4e", 0.2438, 0.6, 0.474], ["O", "4e", 0.2547, 0.5152, 0.9576], ["O", "4e", 0.3514, 0.177, 0.349], ["O", "4e", 0.409, 0.6213, 0.8408]], "relaxed_in": "r²SCAN", "starting_structure": "a measured one from the Crystallography Open Database"}, "values": {"r²SCAN_gap_without_the_coupling_eV": 3.94, "r²SCAN_gap_with_the_coupling_eV": 3.95, "valence_top_at": "near k = (0, 0.33, 0.08)", "conduction_bottom_at": "near k = (0.08, 0, 0.13)", "valence_spin_splitting_meV": 0, "valence_spin_splitting_coefficient_α_eV_Å": 0, "conduction_spin_splitting_meV": 0, "conduction_spin_splitting_coefficient_α_eV_Å": 0}, "ground_state": {"method": "r²SCAN", "program": "dft", "energy_above_hull_meV_per_atom": 0, "magnetic_order": "none"}, "notes_on_the_results": {"notes": ["Without the coupling, neither edge is a threefold level that lies clear of the other bands, so no split-off energy is given."]}, "run_times": {"this_property": ["r²SCAN+SOC single point with band energies (58 atoms, 18 k-points, with a search for the band edges over many further k-points): 31 s on 16 vCPUs (AMD EPYC)."]}}